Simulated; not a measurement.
{"formula": "CdSnF6", "space_group": "R-3", "property": "point defect", "of": {"defect": "Sn vacancy"}, "method": {"name": "r²SCAN supercell at one k-point, searched from several starting structures in PBEsol, corrected for its size, and set against HSE06's band edges", "program": "VASP 6.6.1, with our DFT code for the band edges and the permittivity, and pydefect 0.10.1 for the correction"}, "notes": ["Charges from +2 to −4 were calculated, in a supercell of 48 atoms whose images lie 9.5 Å apart. There, at one mean-value k-point, away from Γ, VASP relaxed nine defect structures with PBEsol, and then, with r²SCAN, the best at each charge that the defect held. A relaxation stops, often at its first step in the second functional, once it is predicted to gain under 4 meV more in the first or 8 meV in the second, and that gain is counted. One that runs out of steps may have up to 50 meV left. The size correction (after Kumagai and Oba) uses a static permittivity of 5.4 to 6.0 by axis.", "The remaining notes are on the crystal's structure and ground state.", "The gap of a halide in r²SCAN is typically 25 to 35% too narrow, by our tests."], "caution": "Some of these results are doubtful; see the notes after them.", "structure": {"cell": {"a": 5.287, "c": 14.849}, "sites": [["Cd", "3a", 0, 0, 0], ["Sn", "3b", 0, 0, 0.5], ["F", "18f", 0.0158, 0.3109, 0.5775]], "relaxed_in": "r²SCAN", "starting_structure": "a calculated one from the Materials Project"}, "values": {"stable_charges": null, "transition_levels": null, "formation_energy_with_fermi_level_at_valence_band_top_eV": null, "formation_energy_with_fermi_level_in_mid_gap_eV": null}, "ground_state": {"method": "r²SCAN", "program": "our DFT code", "energy_above_hull_meV_per_atom": 0, "magnetic_order": "none"}, "notes_on_the_results": {"notes": ["The band edges are HSE06's, by our DFT code, 6.3 eV apart. Aligned by the mean electrostatic potential, HSE06's valence-band top lies 1.00 eV below r²SCAN's, and its conduction-band bottom 0.38 eV above r²SCAN's, whose gap is 4.87 eV with the supercell's settings. These values leave out spin–orbit coupling, which hardly changes the ground state's gap. Unless it is said below, a deep level stays put while those edges move, so its depth changes by that edge's shift.", "The defect's levels aren't settled, since at a charge of −2 and −4 the whole cell rearranged. Started from the same rearrangement, the perfect supercell gains nothing that matters in PBEsol, so the rearrangement is the defect's own, and reaches too far for this cell.", "These further numbers aren't settled. A state at a charge of −4 isn't counted, since the whole cell rearranged. r²SCAN has only that state, and so no level. The formation energy in mid-gap is then 6.33 eV, under the conditions of growth that favour the defect most."], "on_the_method": {"known_error": "This sort of defect wasn't checked systematically, but donors' levels deeper than 0.1 eV were 0.4 eV from measured ones on average, and anion vacancies' 0.6 eV; formation energies were 0.5 eV off for Schottky and Frenkel pairs, nearly all in halides, and a like calculation of neutral oxygen vacancies was 0.8 eV off."}}, "run_times": {"this_property": ["Our DFT code, r²SCAN single point (8 atoms, 98 k-points): 4 s on 4 vCPUs (AMD EPYC 9R45).", "Our DFT code, HSE06 single point with band energies (8 atoms, 50 k-points, bands at 1 k-point): 19 s on 16 vCPUs (AMD EPYC).", "Our DFT code, r²SCAN single point with band energies (8 atoms, 196 k-points, bands at 4 k-points): 7 s on 4 vCPUs (Intel Xeon).", "Our DFT code, r²SCAN DFPT Γ-point phonons, permittivity and Born charges with their ground state (8 atoms, 98 k-points, further k-points of its own for the field's response): 18 s on 16 vCPUs (AMD EPYC).", "pydefect, finite-size charge corrections, 7 runs: 2 s each on 4 vCPUs (AMD EPYC), summing to 14 s.", "Its runs, timed or not, include those on the perfect crystal, and any on an element, but not those behind its hull of competing phases."]}}